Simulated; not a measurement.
{"series": "On the (10-14) face of a dichloride of the CdCl₂ type, Zn(CH₃)₂ hands one CH₃ to a metal atom, and leaves with one of the surface's halogen atoms", "what_changes": "the compound", "about": "These values are gathered from the members' own records, and the series may have further members that aren't given here. A pair of members is compared in the methods that have both. The methods disagree on it if two put it in opposite orders, each by more than any stated margin, and it's otherwise too close to tell if one is within that margin. Signs are counted likewise. A percentage is null where the mean size is within the margin. Agreement between methods doesn't show that they're right.", "quantities": [{"quantity": "the adsorption energy, in eV", "methods_and_checks": ["A model of a step in thermal atomic layer etching. Materials and reagents are varied systematically, so this pair needn't be a known or workable etch. A star marks what is bound to the surface. Each gas is the one written molecule, though some would condense or form dimers, as those of Al and Ga do strongly. Plane-wave PAW DFT on slabs in the DFT code, with no zero-point terms. A learned potential proposed the structures, r²SCAN+rVV10 converged them, and any other method is a single point on those. This sort missed our check against the temperatures at which chlorosilanes begin to exchange Cl for F on fluoride powders, which tests only an order. Over 14 cases, the path's highest point over the free reagent in r²SCAN+rVV10 put 16 of 22 like pairs (73%) in the measured order, where the mark was 75% and chance gives 50%. No other reagent or sort of surface was tested. Si(CH₃)₄, which doesn't react, lay above SiCl₄ on 5 of the 5 fluorides that have both values, where the mark was 5 of 6. No single step's measured barrier was found. RPBE has no dispersion term, so can put a state that dispersion binds, as it does a large adsorbed molecule, far too high. The methods' agreement is therefore also counted without it. A search with twice the effort and another seed led DFT to a highest saddle or a product over 0.1 eV lower in 8 of 28 repeated cases (by up to 1.19 eV), and to another sort of outcome in 3. On bare oxides alone, it found a lower one in 4 of 7. "], "members": [{"member": "MgCl₂", "note": "Cl* + Zn(CH₃)₂ → CH₃* + ZnCl(CH₃).", "r²SCAN+rVV10": -0.61, "HSE06-D3(BJ)": -0.61, "rev-vdW-DF2": -0.36, "RPBE": 0.36, "ωB97M-V": -0.6}, {"member": "NiCl₂", "note": "Cl* + Zn(CH₃)₂ → CH₃* + ZnCl(CH₃). The gap all but closes on the way. Its own record lists a doubt.", "r²SCAN+rVV10": -0.71, "HSE06-D3(BJ)": -0.63, "rev-vdW-DF2": -0.53, "RPBE": 0.28}], "agreement": {"margin": 0.03, "all methods but RPBE": {"on_each_member's_sign": {"agree": 2, "disagree": 0}, "on_each_pair's_order": {"agree": 0, "disagree": 0, "too_close_to_tell": 1}}, "all methods": {"on_each_member's_sign": {"agree": 0, "disagree": 2}, "on_each_pair's_order": {"agree": 0, "disagree": 0, "too_close_to_tell": 1}}, "HSE06-D3(BJ) against r²SCAN+rVV10": {"on_each_member's_sign": {"agree": 2, "disagree": 0}, "on_each_pair's_order": {"agree": 0, "disagree": 0, "too_close_to_tell": 1}, "mean_difference": 0.04, "mean_absolute_difference_as_percent_of_the_mean_size": 6.1, "mean_absolute_difference_in_changes_between_members_as_percent_of_their_mean_size": 80.0}, "rev-vdW-DF2 against r²SCAN+rVV10": {"on_each_member's_sign": {"agree": 2, "disagree": 0}, "on_each_pair's_order": {"agree": 1, "disagree": 0}, "mean_difference": 0.215, "mean_absolute_difference_as_percent_of_the_mean_size": 32.6, "mean_absolute_difference_in_changes_between_members_as_percent_of_their_mean_size": 70.0}, "RPBE against r²SCAN+rVV10": {"on_each_member's_sign": {"agree": 0, "disagree": 2}, "on_each_pair's_order": {"agree": 1, "disagree": 0}, "mean_difference": 0.98, "mean_absolute_difference_as_percent_of_the_mean_size": 148.5, "mean_absolute_difference_in_changes_between_members_as_percent_of_their_mean_size": 20.0}}}, {"quantity": "the reaction energy, in eV", "methods_and_checks": ["A model of a step in thermal atomic layer etching. Materials and reagents are varied systematically, so this pair needn't be a known or workable etch. A star marks what is bound to the surface. Each gas is the one written molecule, though some would condense or form dimers, as those of Al and Ga do strongly. Plane-wave PAW DFT on slabs in the DFT code, with no zero-point terms. A learned potential proposed the structures, r²SCAN+rVV10 converged them, and any other method is a single point on those. This sort missed our check against the temperatures at which chlorosilanes begin to exchange Cl for F on fluoride powders, which tests only an order. Over 14 cases, the path's highest point over the free reagent in r²SCAN+rVV10 put 16 of 22 like pairs (73%) in the measured order, where the mark was 75% and chance gives 50%. No other reagent or sort of surface was tested. Si(CH₃)₄, which doesn't react, lay above SiCl₄ on 5 of the 5 fluorides that have both values, where the mark was 5 of 6. No single step's measured barrier was found. RPBE has no dispersion term, so can put a state that dispersion binds, as it does a large adsorbed molecule, far too high. The methods' agreement is therefore also counted without it. A search with twice the effort and another seed led DFT to a highest saddle or a product over 0.1 eV lower in 8 of 28 repeated cases (by up to 1.19 eV), and to another sort of outcome in 3. On bare oxides alone, it found a lower one in 4 of 7. "], "members": [{"member": "MgCl₂", "note": "Cl* + Zn(CH₃)₂ → CH₃* + ZnCl(CH₃).", "r²SCAN+rVV10": 1.09, "HSE06-D3(BJ)": 1.09, "rev-vdW-DF2": 1.06, "RPBE": 1.05, "ωB97M-V": 1.08}, {"member": "NiCl₂", "note": "Cl* + Zn(CH₃)₂ → CH₃* + ZnCl(CH₃). The gap all but closes on the way. The surface after is in the lowest form that was found with the ligand on that atom, and not the path's own. In r²SCAN+rVV10 another spin of the surface lies within 0.3 eV, which the other methods didn't calculate and may prefer. r²SCAN+rVV10 chose that product, and in rev-vdW-DF2 and RPBE the path's own is lower. Its own record lists a doubt.", "r²SCAN+rVV10": 0.8, "rev-vdW-DF2": 0.52, "RPBE": 0.73}], "agreement": {"margin": 0.03, "all methods but RPBE": {"on_each_member's_sign": {"agree": 2, "disagree": 0}, "on_each_pair's_order": {"agree": 1, "disagree": 0}}, "all methods": {"on_each_member's_sign": {"agree": 2, "disagree": 0}, "on_each_pair's_order": {"agree": 1, "disagree": 0}}, "rev-vdW-DF2 against r²SCAN+rVV10": {"on_each_member's_sign": {"agree": 2, "disagree": 0}, "on_each_pair's_order": {"agree": 1, "disagree": 0}, "mean_difference": -0.155, "mean_absolute_difference_as_percent_of_the_mean_size": 16.4, "mean_absolute_difference_in_changes_between_members_as_percent_of_their_mean_size": 86.2}, "RPBE against r²SCAN+rVV10": {"on_each_member's_sign": {"agree": 2, "disagree": 0}, "on_each_pair's_order": {"agree": 1, "disagree": 0}, "mean_difference": -0.055, "mean_absolute_difference_as_percent_of_the_mean_size": 5.8, "mean_absolute_difference_in_changes_between_members_as_percent_of_their_mean_size": 10.3}}}]}